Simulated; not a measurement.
{"formula": "Ag2HgSiSe4", "space_group": "I-42m", "property": "vacancy", "of": {"defect": "Se vacancy", "charge": 0}, "method": {"name": "r²SCAN+rVV10 supercell, relaxed in a fixed cell", "program": "dft", "known_error": "In 25 pure metals the vacancy's energy was 0.3 eV from the measured one on average and up to 1.1 eV off, and five vacancies other than O's in compounds with a gap were 0.2 to 1.1 eV too low; no alloy or metallic compound was checked, and of magnetic compounds only two oxides, whose O vacancies were 0.3 and 0.9 eV too high."}, "notes": ["Only the neutral defect was calculated, though in a crystal with a gap a charged one may cost less.", "The values leave out spin–orbit coupling.", "The remaining notes are on the crystal's structure and ground state.", "r²SCAN+rVV10 puts Cu's and Ag's filled d levels too high, so such a compound's gap is typically 0.6 to 1.1 eV too narrow, and can close."], "values": {"formation_energy_with_its_atom_put_in_its_element_eV": null, "element_as": null, "change_of_net_moment_muB": null}, "structure": {"cell": {"a": 5.823, "c": 11.99}, "sites": [["Ag", "4d", 0, 0.5, 0.25], ["Hg", "2a", 0, 0, 0], ["Si", "2b", 0, 0, 0.5], ["Se", "8i", 0.2201, 0.2201, 0.3835]], "relaxed_in": "r²SCAN+rVV10", "starting_structure": "a calculated one, made by putting other elements into a structure from the Materials Project or the Crystallography Open Database and relaxing it with the learned potential PET-OMat"}, "ground_state": {"method": "r²SCAN+rVV10", "program": "dft", "energy_above_hull_meV_per_atom": 29, "magnetic_order": "none"}, "notes_on_the_results": {"notes": ["Its energy isn't settled. Of the 38 atoms over 5.1 Å away, it moves 2 by more than the 0.5 Å that is allowed. The largest such move is Hg's 0.80 Å, so the supercell may be too small for it, or the crystal unstable. In a supercell of 64 atoms that repeats every 11.6 Å, the calculation gave 1.51 eV for the vacancy, against trigonal Se (space group P3_121). A lone vacancy's energy in this crystal may be very different, so nothing here counts as a value. A learned potential (PET-OMat) gave DFT its first guess."]}, "run_times": {"this_property": ["The learned potential PET-OMat, relaxations of a supercell with a vacancy (63 atoms, 1 defect position): 64 s on 16 vCPUs (AMD EPYC).", "r²SCAN+rVV10 relaxation in a fixed cell, 4 runs (9 k-points): from 93 s (64 atoms, 10 steps) to 3.3 min (63 atoms, 15 steps) on 16 vCPUs, summing to 10 min.", "r²SCAN+rVV10 single point, 8 runs (63 atoms): from 40 s (9 k-points) to 2.2 min (32 k-points) on 16 vCPUs, summing to 12 min.", "r²SCAN+rVV10 single point (8 atoms, 72 k-points): 7 s on 4 vCPUs (Intel Xeon 6975P-C).", "Together these used 6.3 vCPU-hours.", "Its runs, timed or not, include those on the perfect crystal, but not any shared ones behind its element's energy."]}}